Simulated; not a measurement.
{"formula": "LaY2As3", "space_group": "P-3m1", "property": "band gap", "method": {"name": "HSE06, without phonons or spin–orbit coupling", "program": "dft", "known_error": "In our tests HSE06 closed several narrow gaps, of up to 0.3 eV, and an optical one of 0.75 eV. A zero can also be false where the real crystal has a lower symmetry."}, "structure": {"cell": {"a": 4.193, "c": 10.272}, "sites": [["La", "1a", 0, 0, 0], ["Y", "2d", "1/3", "2/3", 0.3397], ["As", "1b", 0, 0, 0.5], ["As", "2d", "1/3", "2/3", 0.8212]], "relaxed_in": "r²SCAN+rVV10", "starting_structure": "a calculated one from the Open Quantum Materials Database"}, "values": {"band_gap_eV": 0.0}, "ground_state": {"method": "r²SCAN+rVV10", "program": "dft", "energy_above_hull_meV_per_atom": 13, "band_gap_eV": 0.0, "magnetic_order": "none"}, "notes_on_the_results": {"notes": ["The valence and conduction bands overlap, by at least 0.35 eV."]}, "run_times": {"this_property": ["HSE06 single point with band energies (6 atoms, 144 k-points, bands at 1 k-point): 44 s on 16 vCPUs (AMD EPYC)."]}}